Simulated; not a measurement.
{"formula": "Ni2FeNbO6", "space_group": "R3", "property": "phonon spectrum", "method": {"name": "harmonic phonons by finite displacements in r²SCAN+U", "program": "The DFT code for the forces and phonopy 4.13 for the interpolation, with our own scripts for the force constants and sums", "known_error": "In our tests of r²SCAN on magnetic insulators, mostly with a U, the highest optical frequency at Γ, without any longitudinal shift, was typically 1% from the measured one and at worst 35% (17 crystals), and the entropy, which lacks the spins' part, up to 22% too low (4)."}, "notes": ["The force constants are from frozen waves at 4 distinct wavevectors, on a superlattice that is at least 10 Å across.", "The LO–TO splitting is from Born charges and ε∞ found by perturbation theory with PBEsol+U, on the crystal as relaxed in PBEsol+U, with a U of 3.5 eV on Fe and 6.2 eV on Ni, so the longitudinal modes and the highest frequency are less sure than the rest.", "The optical frequencies at Γ are without the shift of the longitudinal modes.", "The sums over the modes are given whether or not the crystal survives to each temperature, and leave out anharmonicity, thermal expansion and the spins' part.", "An instability between the calculated wavevectors could be missed, as could a weak one to a uniform strain.", "The Debye temperature is that of a Debye spectrum with the same mean frequency, and can lie far from the usual one, which rests on the sound waves.", "The dispersion's lines are in the reciprocal axes of the conventional cell, and run from Γ up to the wave that doubles the primitive cell. A point with * is interpolated, which is least sure for the lowest branches, and can make a real mode imaginary. At ζ = 0 the longitudinal modes have their shift for that direction.", "Wavevectors q are in the reciprocal axes of the conventional cell.", "The remaining notes are on the crystal's structure and ground state.", "In our tests on oxides, the gap in r²SCAN with a U missed measured ones by 0.5 eV on average, and was about as often too wide as too narrow.", "r²SCAN+U can choose the wrong magnetic order, or give one to a crystal that really has none."], "values": {"has_imaginary_modes": false, "highest_frequency_cm-1": 772, "optical_frequencies_at_gamma_cm-1": [172, 198, 198, 201, 218, 218, 253, 253, 281, 288, 288, 323, 323, 324, 382, 382, 395, 431, 431, 432, 533, 559, 561, 561, 603, 603, 760], "highest_longitudinal_frequency_at_gamma_cm-1": 772, "frequencies_at_zone_boundary_cm-1": {"q = (0, 1/2, 1)": [114, 128, 139, 153, 170, 175, 187, 194, 228, 242, 263, 284, 296, 316, 328, 337, 350, 366, 391, 414, 436, 439, 476, 492, 539, 559, 579, 639, 709, 749], "q = (0, 0, 3/2)": [116, 116, 132, 132, 169, 188, 216, 238, 238, 250, 262, 262, 298, 298, 339, 339, 353, 377, 377, 391, 427, 427, 486, 534, 552, 552, 605, 605, 695, 770], "q = (1/2, 0, 1/2)": [121, 124, 139, 147, 166, 174, 229, 235, 241, 247, 264, 270, 279, 290, 298, 340, 356, 375, 386, 403, 417, 446, 466, 489, 538, 580, 596, 643, 719, 754]}, "dispersion_cm-1": {"(ζ, 0, 0)": {"ζ = 0": [0, 0, 0, 172, 198, 201, 210, 218, 225, 253, 260, 281, 288, 290, 323, 324, 347, 382, 395, 402, 431, 432, 500, 533, 559, 561, 579, 603, 724, 760], "ζ = 3/4*": [97, 114, 150, 165, 170, 179, 198, 211, 227, 259, 265, 276, 297, 302, 310, 341, 361, 363, 386, 411, 427, 442, 475, 507, 542, 570, 587, 624, 709, 759], "ζ = 3/2": [114, 128, 139, 153, 170, 175, 187, 194, 228, 242, 263, 284, 296, 316, 328, 337, 350, 366, 391, 414, 436, 439, 476, 492, 539, 559, 579, 639, 709, 749]}, "(ζ, ζ, 0)": {"ζ = 0": [0, 0, 0, 172, 198, 201, 210, 218, 225, 253, 260, 281, 288, 290, 323, 324, 347, 382, 395, 402, 431, 432, 500, 533, 559, 561, 579, 603, 724, 760], "ζ = 1/3*": [124, 139, 142, 148, 151, 174, 183, 213, 243, 255, 265, 275, 289, 302, 318, 344, 354, 383, 387, 403, 419, 445, 460, 483, 538, 562, 597, 653, 710, 752], "ζ = 1/2": [114, 128, 139, 153, 170, 175, 187, 194, 228, 242, 263, 284, 296, 316, 328, 337, 350, 366, 391, 414, 436, 439, 476, 492, 539, 559, 579, 639, 709, 749]}, "(0, 0, ζ)": {"ζ = 0": [0, 0, 0, 173, 198, 198, 215, 218, 218, 253, 253, 288, 288, 317, 323, 323, 366, 382, 382, 411, 431, 431, 449, 536, 561, 561, 603, 603, 682, 772], "ζ = 3/4*": [62, 65, 125, 168, 173, 176, 208, 225, 236, 260, 260, 284, 291, 295, 325, 342, 358, 372, 385, 401, 424, 434, 470, 536, 555, 556, 604, 606, 688, 772], "ζ = 3/2": [116, 116, 132, 132, 169, 188, 216, 238, 238, 250, 262, 262, 298, 298, 339, 339, 353, 377, 377, 391, 427, 427, 486, 534, 552, 552, 605, 605, 695, 770]}}, "density_of_states": {"bin_width_cm-1": 40, "percent_of_modes": [0, 1, 3, 9, 10, 7, 9, 10, 7, 8, 7, 6, 3, 4, 6, 2, 1, 3, 3, 1]}, "mean_frequency_cm-1": 357, "mean_frequency_by_element_cm-1": {"Ni": 220, "Fe": 244, "Nb": 239, "O": 441}, "debye_temperature_of_the_mean_frequency_K": 684, "widest_gap_cm-1": 29, "branch_groups": [{"branches": 28, "range_cm-1": [0, 653], "kinetic_energy_percent": {"O": 58, "Ni": 21, "Fe": 11, "Nb": 10}}, {"branches": 1, "range_cm-1": [682, 724], "kinetic_energy_percent": {"O": 89}}, {"branches": 1, "range_cm-1": [749, 772], "kinetic_energy_percent": {"O": 97}}], "zero_point_energy_meV_per_atom": 66.3, "vibrational_free_energy_meV_per_atom": {"50 K": 66, "100 K": 65, "200 K": 58, "298 K": 43, "600 K": -39, "1000 K": -203}, "vibrational_entropy_J_per_K_mol_atoms": {"50 K": 0.6, "100 K": 3.5, "200 K": 11.1, "298 K": 18.0, "600 K": 33.1, "1000 K": 45.2}, "isochoric_heat_capacity_J_per_K_mol_atoms": {"50 K": 1.9, "100 K": 7.0, "200 K": 15.1, "298 K": 19.2, "600 K": 23.2, "1000 K": 24.3}, "isochoric_specific_heat_at_298_K_J_per_g_K": 0.531, "mean_on_site_force_constant_N_per_m": {"Ni": 193, "Fe": 238, "Nb": 442, "O": 207}, "rms_displacement_along_one_axis_at_298_K_Å": {"Ni": 0.067, "Fe": 0.066, "Nb": 0.059, "O": 0.073}, "rms_displacement_along_one_axis_at_0_K_Å": {"Ni": 0.039, "Fe": 0.039, "Nb": 0.032, "O": 0.053}, "rms_displacement_by_axis_at_298_K_Å": {"Ni": {"c": 0.069, "perpendicular to c": 0.066}, "Fe": {"c": 0.067, "perpendicular to c": 0.065}, "Nb": {"c": 0.058, "perpendicular to c": 0.06}, "O": {"c": 0.076, "perpendicular to c": 0.071}}}, "structure": {"cell": {"a": 5.095, "c": 13.968}, "sites": [["Ni", "3a", 0, 0, 0], ["Ni", "3a", 0, 0, 0.4974], ["Fe", "3a", 0, 0, 0.7064], ["Nb", "3a", 0, 0, 0.2034], ["O", "9b", 0.0309, 0.3474, 0.2659], ["O", "9b", 0.0356, 0.6787, 0.7671]], "relaxed_in": "r²SCAN+U (U = 2.4 eV on Ni and 2.5 eV on Fe)", "starting_structure": "a calculated one from the Alexandria database"}, "ground_state": {"method": "r²SCAN+U", "program": "dft", "energy_above_hull_meV_per_atom": 39, "magnetic_order": "antiferromagnetic"}, "notes_on_the_results": {"notes": ["The zone's boundary is listed only where a wave doubles the cell. The softest mode there has 41% of its kinetic energy on Nb, 26% on Ni, 18% on Fe and 15% on O. Nb moves furthest.", "The forces are those of its calculated antiferromagnetic order at 0 K."]}, "run_times": {"this_property": ["r²SCAN+U single point, 93 runs (spin-polarised): from 12 s (20 atoms, 100 k-points) to 55 s (40 atoms, 50 k-points) on 16 vCPUs, summing to 52 min.", "PBEsol+U single point (20 atoms, 49 k-points, spin-polarised): 14 s on 4 vCPUs (AMD EPYC).", "PBEsol+U single point (20 atoms, 242 k-points, spin-polarised): 12 s on 16 vCPUs (AMD EPYC).", "PBEsol+U relaxation (20 atoms, 49 k-points, spin-polarised, 5 steps): 8 s on 16 vCPUs (AMD EPYC).", "PBEsol+U single point with band energies, 2 runs (20 atoms, 242 k-points, spin-polarised): 21 s (bands at 38 k-points) and 25 s (bands at 47 k-points) on 16 vCPUs.", "PBEsol+U DFPT permittivity and Born charges with their ground state (20 atoms, 81 k-points, further k-points of its own for the field's response, spin-polarised): 32 s on 16 vCPUs (AMD EPYC).", "phonopy, phonon spectrum and thermal properties from given force constants (10 atoms): 5 s on 4 vCPUs (AMD EPYC).", "phonopy, phonon density of states from given force constants (10 atoms): 4 s on 4 vCPUs (AMD EPYC).", "phonopy, phonon dispersion from given force constants (10 atoms): 2 s on 4 vCPUs (AMD EPYC).", "Together these used 14 vCPU-hours."]}}